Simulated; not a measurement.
{"formula": "Ag2O", "space_group": "Pn-3m", "property": "lattice thermal conductivity", "of": {"temperature_K": 600}, "method": {"name": "the phonons' Boltzmann equation with three-phonon, four-phonon and isotope scattering, and wave-like tunnelling between branches, on forces from r²SCAN", "program": "The DFT code, phono3py 4.13 and FourPhonon 1.3, with our own scripts for the force constants", "known_error": "In our tests near 300 K, some in PBEsol, crystals that were too anharmonic for this method or had imaginary modes came out at 0.3 to 4 times the measured value."}, "notes": ["Wavevectors q are in the reciprocal axes of the conventional cell.", "The remaining notes are on the crystal's structure and ground state.", "r²SCAN puts Cu's and Ag's filled d levels too high, so such a compound's gap is typically 0.8 to 1.5 eV too narrow, and can close."], "caution": "Some of these results are doubtful; see the notes after them.", "structure": {"origin_choice": 2, "cell": {"a": 4.757}, "sites": [["Ag", "4b", 0, 0, 0], ["O", "2a", 0.25, 0.25, 0.25]], "relaxed_in": "r²SCAN", "starting_structure": "a measured one from the Crystallography Open Database"}, "values": {"conductivity_W_per_m_K": null}, "ground_state": {"method": "r²SCAN", "program": "dft", "energy_above_hull_meV_per_atom": 0, "magnetic_order": "none"}, "notes_on_the_results": {"notes": ["The conductivity isn't settled, since in displacements as large as thermal motion's at 600 K the cubic forces are 36.2% of the harmonic ones, and we trust force constants of the lattice at rest only up to 30%. The fitted force constants give no imaginary phonon.", "Its phonons' widths are on average 62.0% of their frequencies, counting none as over 100%, where we trust this perturbation theory only up to 8%. Without four-phonon scattering, whose calculated rates are unsure once they are so high, the mean width would be 20.2%. The solution itself came to 1.53 W/(m K), as a mean over directions. That and the figures below may be far off, and count as no values. In our tests, crystals that were too anharmonic mostly came out at 0.4 to 0.9 times their measured conductivities, but CuI at 4 times. The force constants were fitted to the forces in 78 randomly displaced supercells, without the long-range forces of Born charges, for which the crystal's gap in r²SCAN is too narrow.", "The heat capacity is 2.22 MJ/(m³ K). In displacements as large as classical thermal motion's, the cubic forces are 36% of the harmonic ones. The strongest bonds set that figure, which says little of a loosely held atom. Over all the modes, most of which carry little heat, the phonons' widths are on average 62.0% of their frequencies, and would be 20.2% without four-phonon scattering. Four-phonon collisions make 52% of the scattering of those that carry the heat.", "Half of the heat is carried by phonons below 165 cm⁻¹, and nine tenths below 227, in a spectrum that reaches 552 and whose widest gap runs from 255 to 439. Half is carried by free paths of over 1.3 nm, in modes that hold 4.8% of the heat capacity. Half is carried by phonons that are faster than 2.6 km/s, and half by those that live longer than 0.46 ps. These medians follow whichever modes still carry the heat, so more scattering can raise them.", "By frequency, 40% of the heat is carried below 150 cm⁻¹, and from there, in steps of 25 cm⁻¹, the shares are 10, 16, 21 and 9%, with 3% above 250. By branch, counted from the lowest at each wavevector, the first 6 carry 1, 1, 2, 0, 0 and 1%, and the other 12 together 95%.", "These are the 8 modes with the largest shares of the heat on this mesh of 2,197 wavevectors, each with its number of equivalent wavevectors, its frequency, speed and lifetime, and their joint share: branch 11 at q = (6/13, 5/13, 1/13), ×48, 155 cm⁻¹, 3.3 km/s, 0.48 ps, 1.5%; branch 12 at q = (6/13, 4/13, 3/13), ×48, 217 cm⁻¹, 2.5 km/s, 0.77 ps, 1.4%; branch 12 at q = (6/13, 5/13, 2/13), ×48, 207 cm⁻¹, 2.9 km/s, 0.53 ps, 1.4%; branch 11 at q = (6/13, 5/13, 2/13), ×48, 137 cm⁻¹, 3.3 km/s, 0.40 ps, 1.4%; branch 11 at q = (6/13, 4/13, 1/13), ×48, 155 cm⁻¹, 3.0 km/s, 0.48 ps, 1.3%; branch 12 at q = (4/13, 2/13, 1/13), ×48, 212 cm⁻¹, 2.5 km/s, 0.70 ps, 1.3%; branch 12 at q = (3/13, 2/13, 1/13), ×48, 224 cm⁻¹, 2.2 km/s, 0.88 ps, 1.3%; branch 12 at q = (6/13, 5/13, 1/13), ×48, 191 cm⁻¹, 3.0 km/s, 0.48 ps, 1.3%. The modes nearest Γ also stand for the longer waves that the mesh misses, so their shares, and those of the lowest frequencies, depend on the mesh. The four-phonon rates are sampled at random, so the lifetime and share of a mode that is scattered mostly that way can be far off.", "It would be 32% higher without four-phonon scattering, the same with one isotope of each element, and 1% lower by relaxation times, which treat every collision as resisting the flow. Tunnelling between modes gives 80% of it, or 1.2 W/(m K), which is left out of the shares of the heat above. In grains of 100 nm, whose walls scatter every phonon, it is 1.53 W/(m K), or 100% as much. Of the heat in those grains, tunnelling aside, half is carried below 165 cm⁻¹ and nine tenths below 227, and the lowest three branches carry 4%. Tunnelling isn't calculated again for the mean values without four-phonon scattering, with one isotope of each element and in grains, but is held at 1.2 W/(m K).", "By the fitted force constants, the lowest optical mode at Γ is 46 cm⁻¹, with 100% of its kinetic energy on Ag; and the lowest mode of the waves that double the cell, at X, is 12 cm⁻¹, moving the atoms mostly across the wavevector, with 90% of its kinetic energy on Ag and 10% on O. Under 40 cm⁻¹ the fit can be off by tens of cm⁻¹, and can hide a weak instability.", "At 600 K its phonons are strongly damped. Heat then also shifts their frequencies, which is left out, and can change the value by a third or more.", "Its harmonic spectrum, by frozen waves, leaves it unsettled whether any mode is imaginary. The lowest came out at 6i cm⁻¹ at q = (2/5, 0, 0)."]}, "run_times": {"this_property": ["Drawing of randomly displaced supercells: 1 s on 4 vCPUs (AMD EPYC).", "r²SCAN single point, 80 runs: from 10 s (18 atoms, 72 k-points) to 60 s (30 atoms, 128 k-points) on 16 vCPUs (AMD EPYC), summing to 30 min.", "r²SCAN single point, 2 runs (18 atoms, 48 k-points): 29 to 35 s each on 4 vCPUs (AMD EPYC).", "phono3py and FourPhonon, phonon Boltzmann transport with three-phonon scattering and randomly sampled four-phonon processes, after a fit of force constants to given forces (6 atoms, 2,197 three-phonon q-points): 72 s on 16 vCPUs (Intel Xeon).", "Together these used 8.4 vCPU-hours."]}}